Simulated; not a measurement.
{"formula": "Fe2BeSi", "space_group": "I4/mmm", "property": "relaxed structure and formation energy", "method": {"name": "r²SCAN", "program": "dft", "known_error": "On magnetic metals in our tests, it missed measured formation enthalpies by 0.08 eV per atom and volumes by 2% on average. Its competing phases and elements may have used any of our builds. Put on one zero, their energies agreed within 0.13 meV per atom in nine of ten, but about one magnetic run in fifty ended in another state."}, "notes": ["A learned potential took the relaxation's first steps, and DFT finished it. No distortion of lower symmetry was looked for, except any that an order of spins or orbitals brings, so the crystal may be unstable against one.", "The hull is built from a list of measured and predicted phases of these elements, in the same method. Most of those were relaxed by a learned potential and then loosely by DFT, which in a few left the potential's cell as it was.", "In our tests the cohesive energies of 22 transition metals missed by 0.4 eV per atom on average, and a compound carries its elements' errors in proportion.", "The states at the Fermi level are averaged over about 0.1 eV.", "The formation energy is relative to ferromagnetic bcc Fe, hcp Be and diamond Si.", "r²SCAN puts the magnetic metals Cr, Fe and Co too low in energy beside many of their compounds, so one that has been made can seem unstable, most of all where that element is among its competing phases. In our tests, the formation energies of CoSb, Co₂P, Zr₂Co, HfCo₂, FeGe, FeSi and Cr₃Si lay about 0.1 to 0.2 eV per atom above measured ones, but those of Pt's alloys with Cr or Fe (CrPt₃, FePt, FePt₃ and Fe₃Pt) lay about as far below.", "r²SCAN can give a metal moments that are too large, or that the real one lacks, and can choose the wrong order."], "caution": "Some of these results are doubtful; see the notes after them.", "structure": {"cell": {"a": 3.932, "c": 5.12}, "sites": [["Fe", "4d", 0, 0.5, 0.25], ["Be", "2a", 0, 0, 0], ["Si", "2b", 0, 0, 0.5]], "relaxed_in": "r²SCAN", "before_relaxation": {"source": "a calculated one from the Materials Project", "space_group": "Fm-3m", "cell": {"a": 5.346}, "sites": [["Fe", "8c", 0.25, 0.25, 0.25], ["Be", "4a", 0, 0, 0], ["Si", "4b", 0.5, 0.5, 0.5]]}}, "values": {"formation_energy_eV_per_atom": -0.173, "energy_above_hull_meV_per_atom": 72, "cohesive_energy_eV_per_atom": 4.62, "band_gap_eV": 0.0, "states_at_fermi_level_per_eV_per_atom": 0.55, "unenhanced_sommerfeld_coefficient_mJ_per_K2_per_mol_of_atoms": 1.29, "density_g_per_cm3": 6.24, "volume_Å3_per_atom": 9.89, "magnetic_order": "antiferromagnetic", "kind_of_order_is_decided_in_this_method": true, "net_moment_μB_per_formula_unit": 0.0, "dimensions_of_bonding": 3, "is_polar": false, "nearest_neighbours_Å": {"Fe–Be": 2.35, "Fe–Si": 2.35}, "neighbours": {"Fe": "4 Be at 2.35 Å, 4 Si at 2.35 Å and 6 Fe (2 at 2.56 and 4 at 2.78 Å)", "Be": "8 Fe at 2.35 Å and 2 Si at 2.56 Å [4 more Si at 2.78 Å]", "Si": "8 Fe at 2.35 Å and 2 Be at 2.56 Å [4 more Be at 2.78 Å]"}, "shortest_distances_of_other_pairs_Å": {"Be–Be": 3.78, "Si–Si": 3.78}, "lowest_mixture_of_other_formulas": [{"formula": "FeBe2", "space_group": "P6_3/mmc", "share_of_atoms": 0.375, "formation_energy_eV_per_atom": -0.233, "structure_is_from": "the Materials Project"}, {"formula": "FeSi", "space_group": "P2_13", "share_of_atoms": 0.375, "formation_energy_eV_per_atom": -0.276, "structure_is_from": "the Materials Project"}, {"formula": "Fe3Si", "space_group": "Pm-3n", "share_of_atoms": 0.25, "formation_energy_eV_per_atom": -0.217, "structure_is_from": "our own calculations"}], "energy_above_that_mixture_meV_per_atom": 72}, "notes_on_the_results": {"notes": ["The crystal's relaxation began in space group Fm-3m with 4 atoms in the primitive cell, and didn't keep that symmetry.", "The Fe₃Si in the mixture lies 15 meV per atom below a measured form, which is in space group Fm-3m (COD 9015475).", "No other structure of this formula was found to lie lower.", "Against the structure on which the magnetic orders were first compared, the lowest one's relaxation strains the crystal by up to 4.4%."]}, "run_times": {"relaxation_and_ground_state": ["r²SCAN single point, 6 runs (spin-polarised): from 5 s (4 atoms, 1,024 k-points, light settings) to 11 s (8 atoms, 1,134 k-points) on 4 vCPUs, summing to 43 s.", "r²SCAN relaxation, 2 runs (spin-polarised): 9 s (4 atoms, 1,024 k-points, 5 steps) and 17 s (8 atoms, 490 k-points, 10 steps) on 4 vCPUs (Intel Xeon).", "r²SCAN relaxation, 2 runs (spin-polarised): 5 s (4 atoms, 5,488 k-points, 5 steps) and 7 s (8 atoms, 490 k-points, 2 steps) on 16 vCPUs (AMD EPYC).", "r²SCAN single point, 13 runs: from 3 s (4 atoms, 9×9×9 k-mesh, spin-polarised, light settings) to 49 s (8 atoms, 2,744 k-points, spin-polarised) on 4 vCPUs, summing to 1.9 min.", "r²SCAN single point (4 atoms, 9×9×9 k-mesh, spin-polarised, light settings): 9 s on 4 vCPUs (Intel Xeon 6975P-C).", "r²SCAN relaxation, 3 runs (spin-polarised): from 6 s (4 atoms, 1,024 k-points, 6 steps) to 22 s (8 atoms, 490 k-points, 9 steps) on 4 vCPUs (Intel Xeon), summing to 47 s.", "r²SCAN single point with band energies (8 atoms, 2,744 k-points, bands at 258 k-points, spin-polarised): 13 s on 16 vCPUs (Intel Xeon).", "Together these used 23 vCPU-minutes."]}}